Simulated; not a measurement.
{"formula": "Rb2NaLiS2", "space_group": "Ibam", "property": "spin–orbit splittings at the band edges", "method": {"name": "r²SCAN with spin–orbit coupling", "program": "dft", "known_error": "In our tests on 11 semiconductors with no atom heavier than tellurium, r²SCAN's split-off energies were typically 5% under the measured ones (in Carrier and Wei, arXiv:cond-mat/0403409), while its gaps are usually too narrow, and its spin splittings have had only one test against measurement (Sakano et al., arXiv:1205.3005)."}, "notes": ["The bands, and so the gap, were made self-consistent with spin–orbit coupling, with no atom moved.", "The crystal has an inversion, which with time reversal keeps every level twofold, so no band's spins are split.", "Coordinates of k are in the reciprocal axes of the conventional cell.", "The remaining notes are on the crystal's structure and ground state.", "The gap in r²SCAN+rVV10 is typically 20 to 30% too narrow, by our tests."], "values": {"r²SCAN_gap_without_the_coupling_eV": 3.26, "r²SCAN_gap_with_the_coupling_eV": 3.24, "valence_top_at": "zone-boundary point k = (0, 1, 0)", "conduction_bottom_at": "Γ", "valence_spin_splitting_meV": 0, "valence_spin_splitting_coefficient_α_eV_Å": 0, "conduction_spin_splitting_meV": 0, "conduction_spin_splitting_coefficient_α_eV_Å": 0}, "structure": {"cell": {"a": 6.465, "b": 14.574, "c": 6.41}, "sites": [["Rb", "8j", 0.2501, 0.3269, 0], ["Na", "4a", 0, 0, 0.25], ["Li", "4b", 0.5, 0, 0.25], ["S", "8j", 0.2288, 0.5952, 0]], "relaxed_in": "r²SCAN+rVV10", "starting_structure": "a calculated one from the Alexandria database"}, "ground_state": {"method": "r²SCAN+rVV10", "program": "dft", "energy_above_hull_meV_per_atom": 11, "magnetic_order": "none"}, "notes_on_the_results": {"notes": ["Without the coupling, neither edge is a threefold level that lies clear of the other bands, so no split-off energy is given."]}, "run_times": {"this_property": ["r²SCAN single point, 2 runs (12 atoms): 12 s (32 k-points) and 18 s (128 k-points) on 4 vCPUs (Intel Xeon).", "r²SCAN single point with band energies (12 atoms, 32 k-points, bands at 60 k-points): 10 s on 16 vCPUs (Intel Xeon).", "r²SCAN single point with band energies (12 atoms, 32 k-points, bands at 8 k-points): 9 s on 4 vCPUs (Intel Xeon).", "r²SCAN+SOC single point with band energies (12 atoms, 32 k-points, with a search for the band edges over many further k-points): 14 s on 16 vCPUs (Intel Xeon).", "Together these used 9.0 vCPU-minutes."]}}